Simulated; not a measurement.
{"material": "CuZn(110) on AlN(11−20) (wurtzite structure)", "family": "metal films on covalent crystals", "design": {"metal": "CuZn(110)", "substrate": "AlN(11-20)"}, "interface": "CuZn(110) on AlN(11−20) (wurtzite structure)", "metal_structure": "caesium chloride", "model": "A clean film on a clean face, at 0 K. It is strained to a common cell with at least six of its atoms to a layer, and never to a smaller one or a multiple of that, even where the two lattices match, so it usually meets the face at many different sites. The work of adhesion is the work to part them, or twice the metal's surface energy if that is less. The contact angle follows from it by the Young–Dupré equation.", "method": "r²SCAN+rVV10 with PAW at 450 eV, in the DFT code. The learned potential PET-MAD searched for the face's reconstruction and the film's placing, and DFT relaxed the lowest that it found, with the ceramic's lower half held and the film's outer layers rigid. There is no dipole correction. Each material's crystal and surface energy, and an insulator's band edges, were calculated once beforehand, and aren't among this design's timed runs.", "check_against_measurements": {"summary": "This method failed its check. The work of adhesion was compared with published wetting, mostly read at second hand. Nearly all is of liquid drops, whose works were divided by 0.78, the median ratio of the liquids' measured tensions to the calculated surface energies. On 27 pairs, changes were 0.65 J/m² off, where 0.45 was allowed and predicting none gives 0.61, and the values were 0.7 J/m² too high on average, perhaps because the measured faces were oxidised. Changes of metal on one crystal were 0.44 off, against 0.70, and changes of crystal 0.92, against 0.36. The angle was not scored, and the height and the barrier are unchecked. Only six of the listed crystals were compared, and no film of Sb, Bi or a compound.", "properties": {}}, "warnings": ["The film is perfectly ordered, and none of its elements is let gather at a face. Its contact angle is only formal."], "work_of_adhesion_J_per_m2": 1.56, "work_to_part_J_per_m2": 1.56, "work_to_part_before_sides_relax_J_per_m2": 2.29, "work_to_part_by_PET_MAD_J_per_m2": 1.22, "given_back_as_sides_relax_J_per_m2": {"film": 0.39, "ceramic": 0.34}, "contact_angle_degrees": 92, "metal_surface_energy_J_per_m2": 1.61, "ceramic_surface_energy_mean_of_both_faces_J_per_m2": 2.71, "first_layer_above_highest_ceramic_atom_angstrom": 2.11, "first_layer_to_nearest_ceramic_atom": {"Cu–Al": {"least_angstrom": 2.5, "mean_angstrom": 2.65, "film_atoms": 9, "film_atoms_near_the_least": 7, "near_means_within_angstrom": 0.35}, "Cu–N": {"least_angstrom": 2.05, "mean_angstrom": 2.92, "film_atoms": 9, "film_atoms_near_the_least": 2, "near_means_within_angstrom": 0.35}, "Zn–Al": {"least_angstrom": 2.55, "mean_angstrom": 2.77, "film_atoms": 9, "film_atoms_near_the_least": 7, "near_means_within_angstrom": 0.35}, "Zn–N": {"least_angstrom": 2.05, "mean_angstrom": 2.38, "film_atoms": 9, "film_atoms_near_the_least": 6, "near_means_within_angstrom": 0.35}}, "in_the_top_angstrom_of_a_cell_of_the_bare_face": "2 N and 2 Al", "area_angstrom2": 106.9, "film_principal_strains": [0.0066, -0.0121], "angle_as_laid_between_film_shortest_in_plane_bond_and_face_shortest_repeat_degrees": 0.0, "k_mesh": [5, 1, 1], "electron_barrier_with_HSE06_edges_eV": 3.04, "ceramic_HSE06_gap_on_its_mesh_eV": 5.63, "barrier_range_over_the_middle_atoms_eV": 0.12, "barrier_definition": "The bulk's HSE06 conduction edge, lined up on the electrostatic potential at the slab's middle atoms, less the slab's r²SCAN+rVV10 Fermi level. The range is the span of those atoms' line-ups. That span is between single sites of a thin, relaxed slab, and isn't the mean's error. In 173 test designs the innermost atoms alone moved the mean by at most about 0.25 eV.", "bulk_HSE06_and_r2SCAN_edges_seconds_on_16_CPUs": 20, "crystals": ["CuZn is indexed in Pm-3m, with a = 2.906 Å, as DFT relaxed it. It started from the Crystallography Open Database's entry 9008814, which PET-MAD relaxed first."], "structure_relaxed_by_PET_MAD": {"cell_angstrom": [[0.0, 4.973, 0.0], [-21.498, 0.0, 0.0], [0.0, 0.0, 27.174]], "elements": ["Al", "Al", "Al", "Al", "Al", "Al", "Al", "Al", "N", "N", "N", "N", "N", "N", "N", "N", "Al", "Al", "Al", "Al", "N", "N", "N", "N", "Al", "Al", "Al", "Al", "N", "N", "N", "N", "Al", "Al", "Al", "Al", "N", "N", "N", "N", "Al", "Al", "Al", "Al", "N", "N", "N", "N", "Al", "Al", "Al", "Al", "Al", "Al", "Al", "Al", "N", "N", "N", "N", "N", "N", "N", "N", "Al", "Al", "Al", "Al", "Al", "Al", "Al", "Al", "N", "N", "N", "N", "N", "N", "N", "N", "Al", "Al", "Al", "Al", "N", "N", "N", "N", "Al", "Al", "Al", "Al", "N", "N", "N", "N", "Zn", "Zn", "Zn", "Zn", "Zn", "Zn", "Zn", "Zn", "Zn", "Cu", "Cu", "Cu", "Cu", "Cu", "Cu", "Cu", "Cu", "Cu", "Zn", "Zn", "Zn", "Zn", "Zn", "Zn", "Zn", "Zn", "Zn", "Cu", "Cu", "Cu", "Cu", "Cu", "Cu", "Cu", "Cu", "Cu", "Zn", "Zn", "Zn", "Zn", "Zn", "Zn", "Zn", "Zn", "Zn", "Cu", "Cu", "Cu", "Cu", "Cu", "Cu", "Cu", "Cu", "Cu", "Zn", "Zn", "Zn", "Zn", "Zn", "Zn", "Zn", "Zn", "Zn", "Cu", "Cu", "Cu", "Cu", "Cu", "Cu", "Cu", "Cu", "Cu"], "positions_angstrom": [[-0.736, 4.888, 5.665], [-6.111, 4.888, 5.665], [-11.485, 4.888, 5.665], [-16.86, 4.888, 5.665], [-4.64, 2.401, 5.665], [-10.015, 2.401, 5.665], [-15.389, 2.401, 5.665], [-20.764, 2.401, 5.665], [-0.895, 3.124, 5.5], [-6.269, 3.124, 5.5], [-11.644, 3.124, 5.5], [-17.018, 3.124, 5.5], [-4.481, 0.638, 5.5], [-9.856, 0.638, 5.5], [-15.23, 0.638, 5.5], [-20.605, 0.638, 5.5], [-3.575, 0.017, 6.987], [-8.949, 0.017, 6.987], [-14.324, 0.017, 6.987], [-19.698, 0.017, 6.987], [-3.582, 3.092, 7.018], [-8.956, 3.092, 7.018], [-14.33, 3.092, 7.018], [-19.705, 3.092, 7.018], [-1.8, 2.504, 6.987], [-7.175, 2.504, 6.987], [-12.549, 2.504, 6.987], [-17.924, 2.504, 6.987], [-1.794, 0.606, 7.019], [-7.168, 0.606, 7.019], [-12.542, 0.606, 7.019], [-17.917, 0.606, 7.019], [-0.896, 0.004, 8.59], [-6.27, 0.004, 8.59], [-11.645, 0.004, 8.59], [-17.019, 0.004, 8.59], [-0.896, 3.078, 8.59], [-6.27, 3.078, 8.59], [-11.645, 3.078, 8.59], [-17.019, 3.078, 8.59], [-4.479, 2.49, 8.59], [-9.853, 2.49, 8.59], [-15.228, 2.49, 8.59], [-20.602, 2.49, 8.59], [-4.479, 0.592, 8.59], [-9.853, 0.592, 8.59], [-15.228, 0.592, 8.59], [-20.602, 0.592, 8.59], [-3.581, -0.017, 10.133], [-8.959, 0.016, 10.148], [-14.328, 0.015, 10.128], [-19.7, -0.01, 10.118], [-1.795, 2.468, 10.12], [-7.162, 2.494, 10.147], [-12.542, 2.502, 10.136], [-17.918, 2.485, 10.121], [-3.588, 3.058, 10.15], [-8.956, 3.088, 10.148], [-14.334, 3.09, 10.14], [-19.703, 3.069, 10.133], [-1.788, 0.57, 10.148], [-7.16, 0.594, 10.151], [-12.534, 0.604, 10.149], [-17.919, 0.591, 10.138], [-0.865, -0.057, 11.675], [-6.252, -0.001, 11.696], [-11.652, 0.036, 11.731], [-17.027, 0.005, 11.694], [-4.468, 2.457, 11.727], [-9.864, 2.519, 11.698], [-15.25, 2.508, 11.683], [-20.59, 2.456, 11.686], [-0.863, 3.032, 11.673], [-6.254, 3.08, 11.735], [-11.646, 3.116, 11.712], [-17.025, 3.088, 11.689], [-4.46, 0.563, 11.724], [-9.858, 0.624, 11.737], [-15.267, 0.626, 11.671], [-20.6, 0.572, 11.688], [-3.503, 4.878, 13.202], [-8.932, 5.004, 13.252], [-14.352, 5.006, 13.153], [-19.642, 4.911, 13.138], [-3.471, 3.024, 13.186], [-8.956, 3.13, 13.234], [-14.36, 3.161, 13.191], [-19.683, 3.081, 13.172], [-1.755, 2.364, 13.146], [-7.193, 2.496, 13.244], [-12.62, 2.522, 13.192], [-17.964, 2.459, 13.163], [-1.733, 0.509, 13.236], [-7.16, 0.633, 13.218], [-12.639, 0.673, 13.179], [-17.926, 0.607, 13.228], [-8.011, 3.902, 15.65], [-5.864, 5.314, 14.79], [-10.181, 7.515, 14.813], [-15.164, 3.254, 15.046], [-12.629, 5.568, 15.239], [-17.512, 7.209, 15.694], [-22.478, 4.624, 14.949], [-20.091, 5.852, 15.617], [-24.95, 7.666, 15.221], [-8.066, 6.375, 15.709], [-5.855, 2.849, 15.577], [-10.246, 5.06, 15.592], [-15.188, 5.746, 15.547], [-12.387, 3.09, 15.661], [-17.43, 4.669, 15.001], [-22.4, 7.161, 15.537], [-20.134, 3.356, 15.168], [-25.129, 5.209, 15.701], [-9.153, 5.482, 17.704], [-6.945, 7.474, 17.69], [-11.57, 4.064, 17.644], [-16.469, 5.736, 17.601], [-13.996, 7.15, 17.421], [-18.781, 4.102, 17.34], [-23.593, 5.993, 17.491], [-21.157, 7.453, 17.579], [-25.98, 4.025, 17.607], [-6.685, 5.031, 17.426], [-26.064, 6.589, 17.513], [-9.411, 2.951, 17.398], [-13.974, 4.642, 17.413], [-11.556, 6.486, 17.484], [-16.26, 3.3, 17.491], [-21.303, 4.925, 17.522], [-18.845, 6.583, 17.644], [-23.56, 3.543, 17.302], [-8.045, 4.051, 19.619], [-5.656, 5.709, 19.619], [-10.434, 7.366, 19.619], [-15.211, 4.051, 19.619], [-12.822, 5.709, 19.619], [-17.6, 7.366, 19.619], [-22.377, 4.051, 19.619], [-19.988, 5.709, 19.619], [-24.766, 7.366, 19.619], [-8.045, 6.538, 19.619], [-5.656, 3.223, 19.619], [-10.434, 4.88, 19.619], [-15.211, 6.538, 19.619], [-12.822, 3.223, 19.619], [-17.6, 4.88, 19.619], [-22.377, 6.538, 19.619], [-19.988, 3.223, 19.619], [-24.766, 4.88, 19.619], [-9.24, 5.709, 21.674], [-6.851, 7.366, 21.674], [-11.628, 4.051, 21.674], [-16.405, 5.709, 21.674], [-14.017, 7.366, 21.674], [-18.794, 4.051, 21.674], [-23.571, 5.709, 21.674], [-21.183, 7.366, 21.674], [-25.96, 4.051, 21.674], [-6.851, 4.88, 21.674], [-25.96, 6.538, 21.674], [-9.24, 3.223, 21.674], [-14.017, 4.88, 21.674], [-11.628, 6.538, 21.674], [-16.405, 3.223, 21.674], [-21.183, 4.88, 21.674], [-18.794, 6.538, 21.674], [-23.571, 3.223, 21.674]]}, "structure_relaxed_by_DFT": {"cell_angstrom": [[0.0, 4.973, 0.0], [-21.498, 0.0, 0.0], [0.0, 0.0, 27.174]], "elements": ["Al", "Al", "Al", "Al", "Al", "Al", "Al", "Al", "N", "N", "N", "N", "N", "N", "N", "N", "Al", "Al", "Al", "Al", "N", "N", "N", "N", "Al", "Al", "Al", "Al", "N", "N", "N", "N", "Al", "Al", "Al", "Al", "N", "N", "N", "N", "Al", "Al", "Al", "Al", "N", "N", "N", "N", "Al", "Al", "Al", "Al", "Al", "Al", "Al", "Al", "N", "N", "N", "N", "N", "N", "N", "N", "Al", "Al", "Al", "Al", "Al", "Al", "Al", "Al", "N", "N", "N", "N", "N", "N", "N", "N", "Al", "Al", "Al", "Al", "N", "N", "N", "N", "Al", "Al", "Al", "Al", "N", "N", "N", "N", "Zn", "Zn", "Zn", "Zn", "Zn", "Zn", "Zn", "Zn", "Zn", "Cu", "Cu", "Cu", "Cu", "Cu", "Cu", "Cu", "Cu", "Cu", "Zn", "Zn", "Zn", "Zn", "Zn", "Zn", "Zn", "Zn", "Zn", "Cu", "Cu", "Cu", "Cu", "Cu", "Cu", "Cu", "Cu", "Cu", "Zn", "Zn", "Zn", "Zn", "Zn", "Zn", "Zn", "Zn", "Zn", "Cu", "Cu", "Cu", "Cu", "Cu", "Cu", "Cu", "Cu", "Cu", "Zn", "Zn", "Zn", "Zn", "Zn", "Zn", "Zn", "Zn", "Zn", "Cu", "Cu", "Cu", "Cu", "Cu", "Cu", "Cu", "Cu", "Cu"], "positions_angstrom": [[-0.736, 4.888, 5.665], [-6.111, 4.888, 5.665], [-11.485, 4.888, 5.665], [-16.86, 4.888, 5.665], [-4.64, 2.401, 5.665], [-10.015, 2.401, 5.665], [-15.389, 2.401, 5.665], [-20.764, 2.401, 5.665], [-0.895, 3.124, 5.5], [-6.269, 3.124, 5.5], [-11.644, 3.124, 5.5], [-17.018, 3.124, 5.5], [-4.481, 0.638, 5.5], [-9.856, 0.638, 5.5], [-15.23, 0.638, 5.5], [-20.605, 0.638, 5.5], [-3.575, 0.017, 6.987], [-8.949, 0.017, 6.987], [-14.324, 0.017, 6.987], [-19.698, 0.017, 6.987], [-3.582, 3.092, 7.018], [-8.956, 3.092, 7.018], [-14.33, 3.092, 7.018], [-19.705, 3.092, 7.018], [-1.8, 2.504, 6.987], [-7.175, 2.504, 6.987], [-12.549, 2.504, 6.987], [-17.924, 2.504, 6.987], [-1.794, 0.606, 7.019], [-7.168, 0.606, 7.019], [-12.542, 0.606, 7.019], [-17.917, 0.606, 7.019], [-0.896, 0.004, 8.59], [-6.27, 0.004, 8.59], [-11.645, 0.004, 8.59], [-17.019, 0.004, 8.59], [-0.896, 3.078, 8.59], [-6.27, 3.078, 8.59], [-11.645, 3.078, 8.59], [-17.019, 3.078, 8.59], [-4.479, 2.49, 8.59], [-9.853, 2.49, 8.59], [-15.228, 2.49, 8.59], [-20.602, 2.49, 8.59], [-4.479, 0.592, 8.59], [-9.853, 0.592, 8.59], [-15.228, 0.592, 8.59], [-20.602, 0.592, 8.59], [-3.582, -0.012, 10.138], [-8.962, 0.016, 10.15], [-14.331, 0.019, 10.133], [-19.703, -0.007, 10.123], [-1.793, 2.472, 10.128], [-7.159, 2.495, 10.149], [-12.543, 2.506, 10.142], [-17.915, 2.488, 10.129], [-3.584, 3.063, 10.142], [-8.955, 3.089, 10.137], [-14.335, 3.094, 10.138], [-19.701, 3.072, 10.129], [-1.79, 0.574, 10.143], [-7.164, 0.595, 10.137], [-12.539, 0.608, 10.14], [-17.922, 0.593, 10.133], [-0.876, -0.044, 11.684], [-6.255, 0.002, 11.685], [-11.661, 0.042, 11.728], [-17.032, 0.009, 11.696], [-4.46, 2.468, 11.728], [-9.864, 2.52, 11.689], [-15.246, 2.52, 11.696], [-20.59, 2.466, 11.688], [-0.861, 3.045, 11.668], [-6.248, 3.085, 11.718], [-11.645, 3.124, 11.702], [-17.024, 3.095, 11.689], [-4.465, 0.574, 11.71], [-9.868, 0.628, 11.72], [-15.274, 0.637, 11.66], [-20.607, 0.582, 11.679], [-3.529, 4.905, 13.218], [-8.946, 5.002, 13.249], [-14.363, 5.029, 13.159], [-19.661, 4.936, 13.153], [-3.462, 3.049, 13.177], [-8.944, 3.132, 13.194], [-14.353, 3.18, 13.193], [-19.676, 3.102, 13.162], [-1.746, 2.392, 13.168], [-7.181, 2.497, 13.245], [-12.601, 2.545, 13.212], [-17.953, 2.474, 13.186], [-1.747, 0.528, 13.23], [-7.177, 0.639, 13.171], [-12.649, 0.693, 13.168], [-17.938, 0.616, 13.209], [-7.992, 3.887, 15.66], [-5.937, 5.258, 14.767], [-10.14, 7.454, 14.774], [-15.106, 3.348, 15.091], [-12.593, 5.588, 15.223], [-17.446, 7.29, 15.682], [-22.536, 4.662, 14.983], [-20.142, 5.844, 15.606], [-24.939, 7.771, 15.23], [-8.083, 6.364, 15.725], [-5.851, 2.774, 15.567], [-10.244, 4.98, 15.601], [-15.18, 5.838, 15.514], [-12.303, 3.115, 15.646], [-17.447, 4.764, 15.02], [-22.41, 7.19, 15.542], [-20.144, 3.341, 15.143], [-25.22, 5.318, 15.672], [-9.148, 5.458, 17.705], [-6.965, 7.521, 17.696], [-11.591, 4.057, 17.67], [-16.454, 5.698, 17.57], [-13.977, 7.163, 17.369], [-18.79, 4.086, 17.307], [-23.596, 5.99, 17.447], [-21.136, 7.439, 17.568], [-25.968, 4.055, 17.581], [-6.651, 5.081, 17.382], [-26.059, 6.624, 17.552], [-9.461, 2.927, 17.334], [-13.979, 4.65, 17.343], [-11.563, 6.471, 17.474], [-16.274, 3.253, 17.572], [-21.301, 4.917, 17.53], [-18.809, 6.563, 17.597], [-23.564, 3.542, 17.32], [-8.041, 4.055, 19.61], [-5.653, 5.712, 19.61], [-10.43, 7.37, 19.61], [-15.207, 4.055, 19.61], [-12.819, 5.712, 19.61], [-17.596, 7.37, 19.61], [-22.373, 4.055, 19.61], [-19.984, 5.712, 19.61], [-24.762, 7.37, 19.61], [-8.041, 6.541, 19.61], [-5.653, 3.226, 19.61], [-10.43, 4.884, 19.61], [-15.207, 6.541, 19.61], [-12.818, 3.226, 19.61], [-17.596, 4.884, 19.61], [-22.373, 6.541, 19.61], [-19.984, 3.226, 19.61], [-24.762, 4.884, 19.61], [-9.236, 5.712, 21.665], [-6.847, 7.37, 21.665], [-11.624, 4.055, 21.665], [-16.402, 5.712, 21.665], [-14.013, 7.37, 21.665], [-18.79, 4.055, 21.665], [-23.568, 5.712, 21.665], [-21.179, 7.37, 21.665], [-25.956, 4.055, 21.665], [-6.847, 4.884, 21.665], [-25.956, 6.541, 21.665], [-9.236, 3.226, 21.665], [-14.013, 4.884, 21.665], [-11.624, 6.541, 21.665], [-16.402, 3.226, 21.665], [-21.179, 4.884, 21.665], [-18.79, 6.541, 21.665], [-23.568, 3.226, 21.665]]}, "run_times": ["search of a film's placings with PET-MAD (168 atoms): 131 s on 16 vCPUs (AMD EPYC).", "r²SCAN+rVV10 relaxation of a slab, 5 runs (72 to 168 atoms): 51 to 974 s each on 16 vCPUs (AMD EPYC, Intel Xeon).", "r²SCAN+rVV10 levels of a slab (168 atoms): 114 s on 16 vCPUs (AMD EPYC)."]}